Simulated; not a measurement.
{"formula": "Ca2MgNpO6", "space_group": "P2_1/c", "property": "orbital make-up of the electronic states", "method": {"name": "r²SCAN+U (U = 1 eV on Np), with Löwdin's projections of the states", "program": "dft", "known_error": "We haven't tested it with a U on an f shell, and without a U another choice of orbitals often changes a share by 10 to 60% of itself, and typically moves a centre by 0.1 eV, or by 0.3 for an early metal's d and 0.7 for a metal's p."}, "notes": ["The DFT code projects the states on free atoms' orbitals, made orthogonal by Löwdin's method, and our own script averages over energy, so counts and shares are approximate.", "A shell's centre is the mean energy of the middle 80% of its filled states, over all its element's atoms, and its marks are the means around their 10% and 90% points. Its count includes its share of the bonds, so a formally empty shell has one too.", "What a shell has below the lowest energy that is counted, as in the 2s bands of N, O and F, is left out, so its count can be short.", "Energies are from the valence-band top, and states are counted down to −12 eV. A shell may have gaps between its marks, so its centre is a mean and needn't be a level. Weight in a distant band can pull a mark far out, and the centre too.", "The U lowers the filled states of the shell that it acts on and raises the empty ones, so these figures depend on its size.", "In reality the 5f states of Np are much changed by spin–orbit coupling and by correlation, which are left out, so their figures are only a rough guide.", "The shares of the highest filled and the lowest empty state are means over any states that are degenerate with them. Those within 0.3 eV can differ, since a flatter band nearby can outweigh that state.", "The rest of the states lies in shells that aren't named, such as most elements' outer s, or in no orbital, as between the atoms. Most metals' empty p shells aren't projected on, so their neighbours' counts and shares take in part of that weight.", "The empty d shell of Ca is projected on for the shares, and not for the counts.", "The d shells of Ca and Np are wide enough to take in part of the neighbours' states, so their weight in the filled states can be too high.", "The remaining notes are on the crystal's structure and ground state.", "The ground state's moments on neptunium are the spins alone, without the orbital moments that spin–orbit coupling brings. The real moments on neptunium, and their order, may be quite different, or they may vanish.", "With spin–orbit coupling a gap in r²SCAN+U is usually too narrow, so it needn't be nearer the real one than the gap without.", "r²SCAN+U can choose the wrong magnetic order, or give one to a crystal that really has none."], "caution": "The crystal's structure or ground state is in some doubt; see the notes after the results.", "structure": {"cell": {"a": 5.551, "b": 5.73, "c": 9.65, "beta": 124.46}, "sites": [["Ca", "4e", 0.2312, 0.0543, 0.747], ["Mg", "2a", 0, 0, 0], ["Np", "2d", 0.5, 0, 0.5], ["O", "4e", 0.1485, 0.1981, 0.4473], ["O", "4e", 0.2436, 0.7055, 0.4404], ["O", "4e", 0.36, 0.0409, 0.2527]], "relaxed_in": "r²SCAN+U (U = 1 eV on Np)", "starting_structure": "a calculated one from the Alexandria database"}, "values": {"filled_shells": {"Np 6d": {"electrons_per_atom": 1.7, "centre_eV": -3.16, "lower_mark_eV": -3.8, "upper_mark_eV": -2.1}, "Np 5f": {"electrons_per_atom": 3.6, "centre_eV": -1.27, "lower_mark_eV": -2.7, "upper_mark_eV": -0.1}, "O 2p": {"electrons_per_atom": 4.9, "centre_eV": -1.92, "lower_mark_eV": -3.5, "upper_mark_eV": -0.5}}, "shares_within_0.3_eV_of_the_valence_band_top_percent": {"Np 5f": 49, "O 2p": 46, "Ca 3d": 1, "the rest": 4}, "shares_within_0.3_eV_of_the_conduction_band_bottom_percent": {"Np 5f": 86, "O 2p": 11, "Ca 3d": 1, "the rest": 1}, "shares_of_the_highest_filled_state_percent": {"O 2p": 83, "Np 5f": 7, "Ca 3d": 2, "the rest": 8}, "shares_of_the_lowest_empty_state_percent": {"Np 5f": 88, "O 2p": 9, "Ca 3d": 2, "the rest": 2}, "other_spins_edge_below_the_valence_band_top_eV": 0.02, "other_spins_edge_above_the_conduction_band_bottom_eV": 0.12, "top_and_bottom_have_opposite_spins": true}, "ground_state": {"method": "r²SCAN+U", "program": "dft", "energy_above_hull_meV_per_atom": 12, "magnetic_order": "ferromagnetic", "kind_of_order_is_decided_in_this_method": false}, "notes_on_the_results": {"notes": ["The remaining notes are on the crystal's structure and ground state.", "The magnetic order is undecided, since the lowest states are too close to rank with confidence.", "The electrons with a U may settle in several states, and this is the lowest that a search found in this cell."]}, "run_times": {"this_property": ["r²SCAN+U single point with density of states, 2 runs (20 atoms, 100 k-points, 700-point k-mesh for the density of states, spin-polarised): 2.0 to 2.5 min each on 16 vCPUs (Intel Xeon).", "Of these, the runs added for the analysis of the shells (methods run: r²SCAN+U) used 39 vCPU-minutes.", "Of these, the runs added for the analysis of the band edges (methods run: r²SCAN+U) used 33 vCPU-minutes.", "A calculation may also rest on runs that weren't added for it."]}}